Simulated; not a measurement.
{"formula": "CsLuS2", "space_group": "R-3m", "property": "large polarons", "method": {"name": "r²SCAN+rVV10, by Fröhlich's model and Feynman's solution of it, from the band masses, the Born charges and the vibrations at Γ, with the response to a field in r²SCAN", "program": "dft", "known_error": "In our tests on six simple semiconductors and halides, the electrons' coupling lay within 20% of the value that follows from measurements in five (listed by Devreese, arXiv:cond-mat/0004497) and was half of it in CuCl (whose measured phonon we took from memory), and holes, edges of d or f bands and compounds of Pb, Bi or Po weren't tested."}, "notes": ["Masses are in electron masses, at the polar phonons' energy from each band edge, and α is the Fröhlich coupling. The model leaves out short-range forces, which can trap a carrier whatever its α.", "Here k is in the reciprocal vectors of the cell that is given.", "The remaining notes are on the crystal's structure and ground state.", "The gap in r²SCAN+rVV10 is typically 20 to 30% too narrow, by our tests."], "values": {"electron_frohlich_coupling": 1.72, "electron_polaron_binding_meV": 58, "electron_polaron_mass_m_e": 0.63, "hole_frohlich_coupling": 2.22, "hole_polaron_binding_meV": 75, "hole_polaron_mass_m_e": 1.3, "mean_longitudinal_polar_phonon_meV": 33}, "structure": {"cell": {"a": 3.97, "c": 23.994}, "sites": [["Cs", "3a", 0, 0, 0], ["Lu", "3b", 0, 0, 0.5], ["S", "6c", 0, 0, 0.2267]], "relaxed_in": "r²SCAN+rVV10", "starting_structure": "a calculated one from the Materials Project"}, "ground_state": {"method": "r²SCAN+rVV10", "program": "dft", "energy_above_hull_meV_per_atom": 0, "magnetic_order": "none"}, "notes_on_the_results": {"notes": ["ε∞ is 4.77 and ε₀ is 11.4, and 1/ε∞ − 1/ε₀, as a mean over directions, is 0.121. The longitudinal polar modes that screen most lie between 27 and 37 meV.", "Electrons, at the zone-boundary point k = (0, 0.5, 1): the conductivity mass is 0.44, and α uses ⟨√m⟩² = 0.48. Summed over the polar modes, α is 1.72, and with a mean phonon of 33 meV the length √(ħ/2mω) is 15.5 Å. The polaron is bound by 58.2 meV, and its mass is 0.63. With the band's anisotropy, the coupling is taken to add to the polaron's mass as α = 1.94 would in a round band. By direction and band, the masses run from about 0.27 to 1.3 or more, so one mass stands for them only roughly.", "Holes, at Γ: the conductivity mass is 0.74, and α uses ⟨√m⟩² = 0.80, over 2 bands. Summed over the polar modes, α is 2.22, and with a mean phonon of 33 meV the length √(ħ/2mω) is 12.1 Å. The polaron is bound by 74.6 meV, and its mass is 1.3. With the band's anisotropy, the coupling is taken to add to the polaron's mass as α = 2.67 would in a round band. The bands' mixing, which is left out, would make the polaron heavier. By direction and band, the masses run from about 0.23 to 2.6 or more, so one mass stands for them only roughly."]}, "run_times": {"this_property": ["r²SCAN+rVV10 finite-difference Γ-point phonons with their ground state (4 atoms, 100 k-points): 16 s on 4 vCPUs (AMD EPYC).", "r²SCAN DFPT permittivity and Born charges with their ground state (4 atoms, 100 k-points, further k-points of its own for the field's response): 18 s on 4 vCPUs (AMD EPYC).", "r²SCAN+rVV10 single point with band energies, 2 runs (4 atoms, 100 k-points): 6 s (bands at 56 k-points) and 7 s (bands at 98 k-points) on 4 vCPUs (AMD EPYC).", "Together these used 3.1 vCPU-minutes."]}}